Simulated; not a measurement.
{"formula": "CuP2", "space_group": "P2_1/c", "property": "an insulator's optical gap, which is its quasiparticle gap less the exciton's binding", "method": {"name": "G₀W₀ with the Wannier–Mott model, starting from the crystal as relaxed in r²SCAN", "program": "dft", "as_run": ["Optical gap by G₀W₀, with the Wannier–Mott model in place of the Bethe–Salpeter equation, in the DFT code, from r²SCAN's states on its structure from r²SCAN. Spin–orbit coupling, phonons and the ions' screening are left out."], "by_quantity": ["optical gap: G₀W₀ and the Wannier–Mott model, for the lowest exciton, which may be dark or indirect; with the binding by the Wannier–Mott model"], "in_general": "The lowest singlet exciton's binding energy is taken off G₀W₀'s gap from r²SCAN. Spin–orbit coupling, phonons and the ions' screening are left out. The result missed 45 measured optical gaps above 3 eV by 0.4 eV on average, against HSE06's 0.8. It averaged 0.3 eV too low above 5 eV. Those tests extrapolated the basis, where this calculation takes the DFT code's correction for it, and their errors needn't hold where compact d or f levels form a band edge. The DFT code calculates the quasiparticle levels and solves the equation. Our own scripts extrapolate both in k-points, apply the DFT code's correction for the incomplete basis, subtract the binding from the gap, and use the Wannier–Mott formula for an exciton that is too wide.", "caveats": ["No parameter was fitted to measurement, but r²SCAN is G₀W₀'s usual start here because it came nearest to measured gaps in tests, which may have included this crystal."]}, "notes": ["Optical gap by G₀W₀, with the Wannier–Mott model in place of the Bethe–Salpeter equation, in the DFT code, from r²SCAN's states on its structure from r²SCAN. Spin–orbit coupling, phonons and the ions' screening are left out."], "caution": "Some of these results are doubtful; see the notes after them.", "values": {"optical_gap_by_G₀W₀_and_the_Wannier–Mott_model_in_eV": "1.42 (with the binding by the Wannier–Mott model)", "energy_of_the_lowest_direct_exciton_by_G₀W₀_and_the_Wannier–Mott_model_in_eV": 1.44, "excess_of_the_least_direct_gap_over_the_band_gap_by_G₀W₀_before_the_exciton_in_eV": 0.02, "binding_energy_of_the_exciton_that_the_optical_gap_counts_in_eV": "0.02 (by the Wannier–Mott model)", "band_gap_by_G₀W₀_before_the_exciton_in_eV": 1.44, "is_found_to_have_a_dark_or_weak_lowest_exciton_with_no_bright_line_within_0.4_eV_(counted_as_no_if_its_brightness_isn't_calculated)": false}, "structure": {"cell": {"a": 5.769, "b": 4.793, "c": 7.506, "beta": 112.53}, "sites": [["Cu", "4e", 0.1459, 0.0398, 0.42], ["P", "4e", 0.2448, 0.7202, 0.6996], ["P", "4e", 0.4072, 0.1164, 0.0807]], "relaxed_in": "r²SCAN", "starting_structure": "a measured one from the Crystallography Open Database"}, "notes_on_the_results": {"notes": ["Band gap by G₀W₀: 1.44 eV, indirect, from a point near k = (0.02, 0, −0.23) to a point near k = (0.07, 0, 0.19). At their nearest, the two edges' k-points lie 0.10 Å⁻¹ apart. The least direct gap is 1.46 eV, at a point near k = (0, 0, 0.19). Other k-points, in another valley or along a flat band, lie so near an edge in energy that whether the gap is direct is too close to tell. Taken at face value, the valence band is about as high at a point near k = (0.07, 0.36, −0.04) as at a point near k = (0.02, 0, −0.23). Here k is in the reciprocal axes of the conventional cell.", "The bands' curvature at r²SCAN's least direct gap suggests an exciton with a radius of 26 Å, too wide for the equation's k-meshes, so the equation wasn't tried. The Wannier–Mott model stands in, with r²SCAN's masses and an electronic permittivity of 14.52 by perturbation theory. It gives a binding energy of 0.02 eV. The exciton's brightness isn't calculated.", "Optical gap: 1.42 eV, with a numerical error of about 0.25 eV. That error's share from the basis isn't measured for this crystal, but is taken as 40% of G₀W₀'s correction for it, and at least 0.25 eV. The binding energy is taken off the band gap, which lies a little under the least direct one.", "The compact d levels of Cu converge very slowly with the basis in GW, so where they form a band edge, the gap rests on the DFT code's correction for that basis, and may be off by a few tenths of an eV."], "on_the_method": {"caveats": ["The bands' curvature at r²SCAN's least direct gap suggests an exciton with a radius of 26 Å, too wide for the equation's k-meshes, so the equation wasn't tried. The Wannier–Mott model stands in, with r²SCAN's masses and an electronic permittivity of 14.52 by perturbation theory. It gives a binding energy of 0.02 eV.", "The compact d levels of Cu converge very slowly with the basis in GW, so where they form a band edge, the gap rests on the DFT code's correction for that basis, and may be off by a few tenths of an eV."], "uncertainty_of_the_calculation": {"optical gap": "0.25 eV"}}}, "run_times": {"this_calculation": ["G₀W₀@r²SCAN quasiparticle energies with their ground state, 2 runs (12 atoms, 493 bands, 100 eV screening cutoff): 18 s (32 k-points) and 64 s (64 k-points) on 16 vCPUs.", "G₀W₀@r²SCAN quasiparticle energies without the basis correction, with their ground state (12 atoms, 64 k-points, 493 bands, 100 eV screening cutoff): 53 s on 16 vCPUs (Intel Xeon).", "G₀W₀@r²SCAN quasiparticle energies with the basis correction, with their ground state (12 atoms, 64 k-points, 322 bands, 100 eV screening cutoff): 56 s on 16 vCPUs (Intel Xeon).", "r²SCAN single point with band energies, 2 runs (12 atoms): 9 s (48 k-points, bands at 22 k-points) and 15 s (200 k-points, bands at 1 k-point) on 4 vCPUs (AMD EPYC).", "r²SCAN single point with band energies (12 atoms, 200 k-points, bands at 53 k-points): 6 s on 16 vCPUs (AMD EPYC).", "r²SCAN DFPT permittivity and Born charges with their ground state (12 atoms, 216 k-points, 480-point k-mesh for the field's response in a reduced basis, 1,536-point k-mesh for the sum of the electric susceptibility): 5.5 min on 16 vCPUs (Intel Xeon).", "Together these used 2.4 vCPU-hours."]}}